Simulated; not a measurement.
{"film": "amorphous Ga–Zn oxide (Ga:Zn = 1:5)", "defect": "one H in an oxygen vacancy", "series": "Single H atoms in oxygen vacancies in amorphous Ga–Zn oxide (Ga:Zn = 1:5), from site to site", "method": "Plane-wave PAW DFT in our DFT code, at the one k-point (¼, ¼, ¼) and at the film's own fixed lattice. r²SCAN found the structures, with the middle of a smooth cutoff at 330 eV in the searches and then at 540 eV. HSE06, DD-PBE0 and HISS are single points at those structures, at 510 eV. DD-PBE0 has 1/ε∞ = 0.288 of exact exchange, by the film's calculated ε∞, and HISS is a double range-separated hybrid. An even number of electrons was relaxed without spin, and then tested for a lower magnetic state in r²SCAN, but in the hybrids only at saddles with a narrow gap. \"HSE06, relaxed\" is no single point, but has each structure converged again in HSE06. At each charge DFT relaxed starting structures about the site, and for a full shell that stayed there a learned potential proposed more. The lowest form at the site was taken, which needn't be the lowest in the cell. Where hops were searched, it then settled, step by step, into any lower minimum that it reaches with its electrons kept, either over less than 0.2 eV or, if that minimum is no hop away, by a way no higher than its lowest hop. Values are for the settled form unless they say otherwise. Only forms with the H on metal were searched, and a hydroxyl beside trapped electrons may lie lower. Further electrons count as the defect's if a metal within 4.2 Å of the H has a good share of them, so their trap may be a new bond beside it. Some starts at −1 moved metals or an O by 1 to 3 Å to make room for one, and how fast such a form arises is unknown. The learned potential followed up only the first round of those starts, and only where that gave a new or lower form. A formation energy has the Fermi level at the conduction edge, counts O from ½O₂ and H from ½H₂ at rest, and has Kumagai and Oba's correction for a charge's images. A level (q/q′) is the Fermi level at which those charges tie. Levels are counted from the same method's conduction edge in the perfect cell, with its atoms at rest, so a negative one is in the gap and a positive one in the band. That edge is at Γ, from a 2×2×2 mesh. Electrons that spread over more than a quarter of the atoms are the band's, and give no value. Atoms' shares and charges, lengths and harmonic wavenumbers are r²SCAN's. A free energy adds the ideal gas and three modes for each atom that comes or goes, and no other change in the film's vibrations or edges. To see whether the glass itself had relaxed, each full shell's form was undone, with any missing O put back in the best of up to 25 holes. A form one hop away wasn't, and may include such a gain. It's the end of one of the lowest few hops, and others may end lower. In, Ga and Zn count as bonded to O within 2.65, 2.35 and 2.5 Å, and to H within 2.45, 2.2 and 2.25. A bond to O is broken or made if it passes that by 0.15 Å on both sides. Coordinates are in Å from the O, the vacant site, the H or the middle of two H.", "film's_making": "The film is modelled by 7 cubic, periodic and stoichiometric cells of 150 atoms, with no surface and no hydrogen of their own. A learned potential cooled each from a melt, at 30 K/ps from 1,900 to 700 K, at no pressure. Most compositions were cooled more slowly, but those like this one then tend to crystallise. 1 more of this film's cells was dropped for beginning to crystallise. r²SCAN relaxed the cells to zero pressure, though a cube keeps a shear stress of about 1 GPa, and aged them: it put a vacancy (neutral, and +2) or a proton at each O, or a hydride beside each metal atom, relaxed, undid that and relaxed again, and kept any form that was over 0.04 eV lower with no O–O or metal–metal bond. A wider search can still find lower ones. A sputtered or ALD film isn't made so, and its structure may differ.", "known_errors": "At 34 sites r²SCAN's search was repeated with twice the effort and another seed. Of their 60 forms, 49 kept their energy within 0.05 eV. Seven came out lower, by up to 0.4 eV (about 30% of r²SCAN's gap), and four higher, by up to 0.75. Forms in five compositions were relaxed again in cells eight times as large, in r²SCAN at the lower cutoff and with no new search. Some bare vacancies then gave their electrons to the band, and fell by 0.4 to 1.5 eV (30% of r²SCAN's gap or more), so the small cell can hold forms that a film wouldn't. They were all three neutral ones whose filled level lay within 0.3 eV of the conduction edge, three of 13 from there to 0.7, and seven of nine at +1 within 0.6, but none of 13 deeper forms. With electrons kept at the defect, 39 levels moved by 0.05 eV (root mean square; 4% of that gap), and 81 formation energies by 0.06, but 20 others, in which more than five atoms move over 0.5 Å, by 0.18 (15%). At the same structures, 16 r²SCAN levels differed in VASP by 0.04 eV, and 40 formation energies by 0.07 (root mean squares; 3 and 5% of the gap). From each method's conduction edge, 29 levels lay on average 0.57 eV higher in r²SCAN than in the RPA with G₀W₀'s edge, and 0.40 higher in HSE06 (19 and 14% of G₀W₀'s gap). DD-PBE0's and HISS's differed from the RPA's by 2 and 5% of it (root mean squares), though their gaps are 17% wider. Those tests were made before starts that rearrange the film were added at −1. With about twice the starts, that form's energy then stayed within 0.05 eV at 11 of 16 sites, fell at two, by up to 0.7 eV (about half of r²SCAN's gap), and rose at three, by up to 0.5. In cells eight times as large, 20 forms with two electrons trapped beside one H were relaxed again too. Five of the nine whose filled level lay over r²SCAN's conduction edge or within 0.3 eV of it gave them to the band, but none of 11 deeper ones. With their electrons kept, their levels moved by 0.05 eV (root mean square; 3% of r²SCAN's gap). ", "lab_check": "We found no measured thermodynamic level or formation energy of this defect in an amorphous film, so those and their trends with composition are unchecked. In crystalline ZnO, r²SCAN makes H on an O site a shallow donor, as is observed. Five of hydrogen's harmonic wavenumbers in crystalline ZnO and In₂O₃ were 5.3% from measured ones in r²SCAN (root mean square, with the stretches' anharmonicity taken out), which just misses our bar of 5%. This defect's two were 8% low and 5% high. HSE06's gap of amorphous InGaZnO₄ is 21% under measured ones, and DD-PBE0's and HISS's are 8 to 9% over.", "cell": {"atoms": "Ga12 Zn60 O78", "side_Å": 12.46, "film's_density_g/cm³": 5.27}, "site": "cell 4, site 141 (GaZn2), an O that was chosen at random, apart from its cell's others", "that_O_in_the_perfect_film": {"its_metals_(and_how_many_O_each_has)": "Ga at 1.81 Å (4 O), Zn at 1.86 Å (4 O), Zn at 1.92 Å (4 O)", "Bader_charge_e": -1.28, "electron's_potential_energy_over_the_mean_at_O_eV": 0.3, "atoms_within_3.5_Å_xyz": "O 0.00 0.00 0.00; Ga -1.22 1.08 -0.80; Zn 1.18 0.29 1.41; Zn -0.93 -1.62 0.46; O 2.34 1.50 0.18; O -1.00 -2.25 -1.42; O 0.31 -1.46 2.43; O -1.84 2.16 0.57; O -2.67 -1.00 0.88; O -0.31 2.31 -1.98; O -2.29 0.32 -2.04; Zn 1.24 2.91 -0.56; Zn 0.42 -1.81 -2.73"}, "cell's_gap_eV": {"r²SCAN": 1.33, "HSE06": 2.53, "DD-PBE0": 3.6, "HISS": 3.41, "HSE06, relaxed": 2.57}, "calculated_static_permittivity_in_the_correction": 11.1, "charges": [{"charge": "+1", "starting_structures": "28", "hydrogen_is": "H on metal", "hydrogen": [{"nearest_O_Å": 2.571, "its_metals": "Zn at 1.62 Å (3 O), Zn at 1.68 Å (3 O)", "Bader_charge_e": -0.41}], "from_the_chosen_site_Å": 0.29, "film's_change": {"furthest_move": "Zn by 1.16 Å", "move_over_0.5_Å": "3 Zn and 1 Ga", "bonds_broken": "4 Zn–O", "bonds_made": "1 Ga–O and 2 Zn–O"}, "atoms_within_3.5_Å_xyz": "H 0.00 0.00 0.00; Zn -1.37 -0.70 -0.50; Zn 1.07 0.30 1.25; O 2.11 1.47 -0.03; O 0.44 -1.06 2.56; O -1.70 2.28 0.50; O -1.08 -1.99 -1.88; O -2.74 -0.75 0.76; Ga -1.93 2.11 -1.31; O -2.37 0.48 -2.03; Zn 1.11 3.00 -0.66; O -0.39 2.58 -2.21", "H's_wavenumbers_cm⁻¹": [1819, 726, 401], "formation_energy_eV": {"r²SCAN": 2.93, "HSE06": 3.08, "DD-PBE0": 3.58, "HISS": 3.75, "HSE06, relaxed": 3.12}, "of_which_the_images'_correction_in_r²SCAN_eV": 0.12, "to_add_for_a_free_energy_eV": {"for its O, against 0.2 bar of O₂": {"100 °C": -0.4}, "for its H, against 0.05 bar of H₂": {"100 °C": 0.29}, "note": "Those two gases can't be in equilibrium together. In H₂, water sets a far lower potential for O, which wasn't calculated."}}, {"charge": "0", "starting_structures": "8, of which 1 gave electrons to the conduction band", "hydrogen_is": "H on metal", "hydrogen": [{"nearest_O_Å": 2.557, "its_metals": "Zn at 1.65 Å (2 O), Zn at 1.73 Å (3 O)", "Bader_charge_e": -0.39}], "trapped_electrons": {"of_the_highest_filled_level": "Ga with 3 O has 28% (and gains 0.53 e), Zn with 2 O has 13% (and gains 0.31 e)", "closest_of_those_metals": "Ga–Zn at 2.57 Å, against 2.99 in the perfect film"}, "from_the_chosen_site_Å": 1.61, "film's_change": {"furthest_move": "O by 0.51 Å", "move_over_0.5_Å": "1 O", "bonds_broken": "1 Zn–O"}, "trapped_electrons'_Kohn–Sham_level_eV": {"r²SCAN": -0.22, "HSE06": -0.94, "DD-PBE0": -1.92, "HISS": -1.56, "HSE06, relaxed": -0.89}, "formation_energy_eV": {"r²SCAN": 4.11, "HSE06": 4.07, "DD-PBE0": 4.13, "HISS": 4.38, "HSE06, relaxed": 4.09}}, {"charge": "−1", "starting_structures": "57, of which 28 gave electrons to the conduction band, 3 went to another place or bonding and 2 trapped their charge elsewhere in the film", "hydrogen_is": "H on metal", "hydrogen": [{"nearest_O_Å": 2.575, "its_metals": "Zn at 1.69 Å (3 O), Zn at 1.88 Å (4 O)", "Bader_charge_e": -0.46}], "trapped_electrons": {"of_the_highest_filled_level": "Ga with 3 O has 19% (and gains 0.73 e), Zn with 3 O has 15% (and gains 0.41 e)", "closest_of_those_metals": "Ga–Zn at 2.42 Å, against 2.99 in the perfect film"}, "from_the_chosen_site_Å": 2.85, "film's_change": {"furthest_move": "Zn by 0.57 Å", "move_over_0.5_Å": "1 Zn", "bonds_made": "2 Ga–O and 1 Zn–O"}, "atoms_within_3.5_Å_xyz": "H 0.00 0.00 0.00; Zn 1.14 -0.75 -0.99; Zn -0.55 -1.51 0.99; Zn -1.58 1.10 1.22; O -2.36 -0.58 0.85; O 2.65 -0.42 0.39; O 0.54 -2.70 -0.18; O -1.71 0.88 -2.06; O 0.49 -1.07 2.68; O -1.13 2.71 0.36; Zn 2.46 1.31 1.09; O 1.02 2.02 2.06; Zn -2.88 -0.47 -1.03; Ga -1.16 2.61 -1.49; O 2.32 0.07 -2.38; Ga -0.83 -0.27 -3.29; Zn -0.64 -2.48 -2.33; Zn 2.40 -1.29 2.17", "H's_wavenumbers_cm⁻¹": [1324, 896, 686], "trapped_electrons'_Kohn–Sham_level_eV": {"r²SCAN": -0.38, "HSE06": -1.13, "DD-PBE0": -2.09, "HISS": -1.67, "HSE06, relaxed": -1.15}, "formation_energy_eV": {"r²SCAN": 4.28, "HSE06": 3.94, "DD-PBE0": 3.59, "HISS": 4.19, "HSE06, relaxed": 3.93}, "of_which_the_images'_correction_in_r²SCAN_eV": 0.12, "to_add_for_a_free_energy_eV": {"for its O, against 0.2 bar of O₂": {"100 °C": -0.4}, "for its H, against 0.05 bar of H₂": {"100 °C": 0.3}, "note": "Those two gases can't be in equilibrium together. In H₂, water sets a far lower potential for O, which wasn't calculated."}}], "level_(+1/−1)_from_the_conduction_edge_eV": {"r²SCAN": 0.67, "HSE06": 0.43, "DD-PBE0": 0.01, "HISS": 0.22, "HSE06, relaxed": 0.4}, "stable_charge_at_the_conduction_edge,_before_any_hop": {"r²SCAN": "+1", "HSE06": "+1", "DD-PBE0": "+1", "HISS": "+1", "HSE06, relaxed": "+1"}, "those_methods_agree_on_it": true, "formation_energy_of_this_site's_vacancy_with_no_H,_before_any_settling_elsewhere,_by_charge_eV": {"+2": {"r²SCAN": 3.08, "HSE06": 3.41, "DD-PBE0": 4.38, "HISS": 4.46, "HSE06, relaxed": 3.47}, "0": {"r²SCAN": 3.51, "HSE06": 3.35, "DD-PBE0": 3.45, "HISS": 3.82, "HSE06, relaxed": 3.37}}, "energy_of_filling_it_from_H₂,_for_each_H,_with_electrons_at_the_conduction_edge_eV": {"from charge 0 to +1": {"r²SCAN": -0.57, "HSE06": -0.27, "DD-PBE0": 0.13, "HISS": -0.07, "HSE06, relaxed": -0.25}, "from charge +2 to +1": {"r²SCAN": -0.14, "HSE06": -0.33, "DD-PBE0": -0.8, "HISS": -0.72, "HSE06, relaxed": -0.35}}, "notes": ["At charge 0, in r²SCAN, the highest filled level lies over the conduction edge or within 0.6 eV of it, so in a larger cell the band may take its electrons.", "At charge −1, a start in which the vacancy or its H went to another place or bonding lay 0.1 eV lower in the search."], "note_on_the_runs": "A run of rough relaxations has up to four, with the time of all and the steps of the longest.", "run_times": ["rough r²SCAN relaxations of a search, in our DFT code, 47 runs (150 atoms): 80 to 2,073 s each on 4 vCPUs (AMD EPYC, Intel Xeon).", "relaxations with a learned potential, and not DFT, 2 runs (150 atoms): 4 to 6 s each on one shared H100.", "r²SCAN relaxation and single point, in our DFT code, 5 runs (150 atoms): 216 to 531 s each on 8 vCPUs (AMD EPYC, Intel Xeon).", "single points in HSE06, DD-PBE0, HISS, with the search for lower states, in our DFT code, 3 runs (150 atoms): 41 to 118 s each on one H100.", "HSE06 relaxation and single point, in our DFT code, 3 runs (150 atoms): 22 to 50 s each on one H100.", "r²SCAN force constants by finite differences, in our DFT code, 3 runs (150 atoms): 308 to 373 s each on 8 vCPUs (AMD EPYC, Intel Xeon).", "the molecule O₂ in each method, in our DFT code (2 atoms): 270 s on 8 vCPUs (AMD EPYC).", "the molecule H₂ in each method, in our DFT code (2 atoms): 46 s on one H200.", "rough r²SCAN relaxations of a search, in our DFT code (150 atoms): 7 s on one H200.", "r²SCAN relaxation and single point, in our DFT code (150 atoms): 11 s on one H200.", "single points in HSE06, DD-PBE0, HISS, with the search for lower states, in our DFT code (150 atoms): 37 s on one H200.", "HSE06 relaxation and single point, in our DFT code (150 atoms): 18 s on one H200.", "single points in r²SCAN, HSE06, DD-PBE0, HISS, with the search for lower states, in our DFT code (150 atoms): 104 s on one H200.", "single points in HSE06, with the search for lower states, in our DFT code (150 atoms): 29 s on one H200."]}